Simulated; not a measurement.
{"material": "amorphous Al₀.₇La₀.₃O₁.₅ on GaN", "family": "amorphous insulators on GaN and silicon carbide", "design": {"channel": "GaN", "host": "Al", "guest": "La", "share": 0.3, "nitrogen": 0}, "what": "one periodic stack of amorphous Al₀.₇La₀.₃O₁.₅ and GaN(0001), with two interfaces", "formula": "Al32Ga120La14H18N120O78", "method": "Quenched from the melt with the learned potential PET-MAD, and partly relaxed in r²SCAN with the channel's inner planes held. The barriers use this stack's line-up, HSE06 edges for the channel, and dielectric-dependent PBE0 edges for the vibrating glass. The channel is two mirrored halves, whose backs are capped with hydrogen and face each other across a gap.", "check_against_measurements": {"summary": "Barriers for holes were compared with 18 photoemission values from three groups, mostly of simple oxides on GaN. A change of insulator within one group's values was 0.63 eV off, against 1.03 eV for predicting no change, but among the metal oxides alone it was hardly better than predicting no change. Barriers for electrons failed the same check (1.6 eV off, no better than no change), and oxynitrides, the interface's own dipole and the other properties are unchecked.", "properties": {"barrier for holes": {"bar": "missed, with an error in a change of 0.63 eV, where 0.5 was allowed and predicting no change gives 1.03", "least_change_taken_as_resolved": "0.65 eV"}}, "failed": {"barrier for electrons": "an error in a change of 1.63 eV, against a bar of 0.50 and 1.60 for predicting no change"}}, "known_limit": "Against 12 measured cases on GaN and SiC, ten of this method's conduction edges were within about 0.8 eV, as often high as low. MgO's was about 3 eV too low, and that of an oxide of Al and Ti 1.5 eV too high. So a change in the barrier for electrons between insulators was no better than predicting none.", "caveats": ["By our own rule, a cell is partly crystallised if its cations' strongest Bragg peak is over half a perfect crystal's. Glassy ones have 0.15 to 0.4 of it, and some lie between.", "The hybrid's gaps of these glasses can miss those of real films by about 2 eV either way. Silica's is 9.9 eV against a measured 8.9 (Afanas'ev and Stesmans, 2000), and MgO's barriers on GaN are 2.3 eV for holes and 0.1 for electrons, against a measured 1.2 and 2.8 (Supardan and colleagues, 2019)."], "against_photoemission": "This very pair wasn't compared. In the check's Al₂O₃ on GaN, the insulator's conduction edge over the channel's valence edge is 0.13 eV above the median of 3 series of measurements (whose values span 0.8 eV), and the barrier for holes is within 0.1 eV of the median of 2 series of measurements (whose values span 0.8 eV). This design may miss by another amount.", "quench_ps": 13.8, "partly_crystallised": false, "strongest_bragg_peak_of_the_cations": 0.17, "barriers_ev": {"electrons": 2.523, "holes": 0.807}, "r2scan_gap_at_one_k_point_ev": 1.98, "largest_force_left_ev_angstrom": 0.039, "structure_from_learned_potential": {"lattice_angstrom": [[9.567, 5.524, 0.0], [-9.567, 5.524, 0.0], [0.0, 0.0, 46.279]], "sites_fractional": [["Ga", 0.0019, 0.505, 0.6048], ["Ga", 0.1697, 0.8325, 0.606], ["Ga", 0.0042, 0.0017, 0.6085], ["Ga", 0.1533, 0.3171, 0.6107], ["Ga", 0.3331, 0.6622, 0.603], ["Ga", 0.3312, 0.1613, 0.6054], ["Ga", 0.5034, 0.5029, 0.6041], ["Ga", 0.6704, 0.8337, 0.6033], ["Ga", 0.5032, 0.0029, 0.6065], ["Ga", 0.6707, 0.3353, 0.6071], ["Ga", 0.8393, 0.6664, 0.6054], ["Ga", 0.8424, 0.1739, 0.6076], ["N", 0.1695, 0.6694, 0.5915], ["N", 0.3353, 0.9981, 0.5922], ["N", 0.1678, 0.1635, 0.5928], ["N", 0.3314, 0.4943, 0.5921], ["N", 0.5012, 0.8343, 0.5931], ["N", 0.5005, 0.3314, 0.5942], ["N", 0.6727, 0.6671, 0.591], ["N", 0.837, 0.0012, 0.592], ["N", 0.6694, 0.1693, 0.593], ["N", 0.8337, 0.4996, 0.5917], ["N", 0.0047, 0.835, 0.5935], ["N", 0.0046, 0.3431, 0.5921], ["Ga", 0.1664, 0.6668, 0.5494], ["Ga", 0.3335, 0.9995, 0.5499], ["Ga", 0.1661, 0.1668, 0.5506], ["Ga", 0.3318, 0.4977, 0.5503], ["Ga", 0.5004, 0.834, 0.5499], ["Ga", 0.5003, 0.3327, 0.5505], ["Ga", 0.6678, 0.6668, 0.5493], ["Ga", 0.835, 0.0013, 0.5502], ["Ga", 0.6678, 0.1673, 0.5506], ["Ga", 0.8332, 0.4996, 0.5498], ["Ga", 0.0007, 0.8344, 0.5505], ["Ga", 0.0012, 0.3344, 0.5504], ["N", 0.0, 0.5, 0.5363], ["N", 0.1667, 0.8333, 0.5363], ["N", 0.0, 0.0, 0.5363], ["N", 0.1667, 0.3333, 0.5363], ["N", 0.3333, 0.6667, 0.5363], ["N", 0.3333, 0.1667, 0.5363], ["N", 0.5, 0.5, 0.5363], ["N", 0.6667, 0.8333, 0.5363], ["N", 0.5, 0.0, 0.5363], ["N", 0.6667, 0.3333, 0.5363], ["N", 0.8333, 0.6667, 0.5363], ["N", 0.8333, 0.1667, 0.5363], ["Ga", 0.0, 0.5, 0.494], ["Ga", 0.1667, 0.8333, 0.494], ["Ga", 0.0, 0.0, 0.494], ["Ga", 0.1667, 0.3333, 0.494], ["Ga", 0.3333, 0.6667, 0.494], ["Ga", 0.3333, 0.1667, 0.494], ["Ga", 0.5, 0.5, 0.494], ["Ga", 0.6667, 0.8333, 0.494], ["Ga", 0.5, 0.0, 0.494], ["Ga", 0.6667, 0.3333, 0.494], ["Ga", 0.8333, 0.6667, 0.494], ["Ga", 0.8333, 0.1667, 0.494], ["N", 0.1667, 0.6667, 0.4802], ["N", 0.3333, 1.0, 0.4802], ["N", 0.1667, 0.1667, 0.4802], ["N", 0.3333, 0.5, 0.4802], ["N", 0.5, 0.8333, 0.4802], ["N", 0.5, 0.3333, 0.4802], ["N", 0.6667, 0.6667, 0.4802], ["N", 0.8333, 1.0, 0.4802], ["N", 0.6667, 0.1667, 0.4802], ["N", 0.8333, 0.5, 0.4802], ["N", 0.0, 0.8333, 0.4802], ["N", 1.0, 0.3333, 0.4802], ["Ga", 0.1667, 0.6667, 0.4379], ["Ga", 0.3333, 1.0, 0.4379], ["Ga", 0.1667, 0.1667, 0.4379], ["Ga", 0.3333, 0.5, 0.4379], ["Ga", 0.5, 0.8333, 0.4379], ["Ga", 0.5, 0.3333, 0.4379], ["Ga", 0.6667, 0.6667, 0.4379], ["Ga", 0.8333, 1.0, 0.4379], ["Ga", 0.6667, 0.1667, 0.4379], ["Ga", 0.8333, 0.5, 0.4379], ["Ga", 0.0, 0.8333, 0.4379], ["Ga", 1.0, 0.3333, 0.4379], ["N", 0.0, 0.5, 0.4241], ["N", 0.1667, 0.8333, 0.4241], ["N", 0.0, 0.0, 0.4241], ["N", 0.1667, 0.3333, 0.4241], ["N", 0.3333, 0.6667, 0.4241], ["N", 0.3333, 0.1667, 0.4241], ["N", 0.5, 0.5, 0.4241], ["N", 0.6667, 0.8333, 0.4241], ["N", 0.5, 0.0, 0.4241], ["N", 0.6667, 0.3333, 0.4241], ["N", 0.8333, 0.6667, 0.4241], ["N", 0.8333, 0.1667, 0.4241], ["Ga", 0.0, 0.5, 0.3818], ["Ga", 0.1667, 0.8333, 0.3818], ["Ga", 0.0, 0.0, 0.3818], ["Ga", 0.1667, 0.3333, 0.3818], ["Ga", 0.3333, 0.6667, 0.3818], ["Ga", 0.3333, 0.1667, 0.3818], ["Ga", 0.5, 0.5, 0.3818], ["Ga", 0.6667, 0.8333, 0.3818], ["Ga", 0.5, 0.0, 0.3818], ["Ga", 0.6667, 0.3333, 0.3818], ["Ga", 0.8333, 0.6667, 0.3818], ["Ga", 0.8333, 0.1667, 0.3818], ["N", 0.1667, 0.6667, 0.368], ["N", 0.3333, 1.0, 0.368], ["N", 0.1667, 0.1667, 0.368], ["N", 0.3333, 0.5, 0.368], ["N", 0.5, 0.8333, 0.368], ["N", 0.5, 0.3333, 0.368], ["N", 0.6667, 0.6667, 0.368], ["N", 0.8333, 1.0, 0.368], ["N", 0.6667, 0.1667, 0.368], ["N", 0.8333, 0.5, 0.368], ["N", 0.0, 0.8333, 0.368], ["N", 1.0, 0.3333, 0.368], ["H", 0.3333, 1.0, 0.3459], ["H", 0.1667, 0.1667, 0.3459], ["H", 0.3333, 0.5, 0.3459], ["H", 0.5, 0.8333, 0.3459], ["H", 0.6667, 0.6667, 0.3459], ["H", 0.6667, 0.1667, 0.3459], ["H", 0.8333, 0.5, 0.3459], ["H", 0.0, 0.8333, 0.3459], ["H", 1.0, 0.3333, 0.3459], ["Ga", 0.0039, 0.4978, 0.997], ["Ga", 0.1648, 0.8346, 0.0007], ["Ga", 0.9958, 0.9959, 0.0017], ["Ga", 0.1755, 0.3341, 0.0043], ["Ga", 0.3354, 0.6659, 0.9983], ["Ga", 0.3359, 0.167, 1.0], ["Ga", 0.5073, 0.5009, 0.0041], ["Ga", 0.6597, 0.8305, 0.0014], ["Ga", 0.4941, 0.0, 0.9972], ["Ga", 0.669, 0.3302, 0.9998], ["Ga", 0.8373, 0.669, 0.0016], ["Ga", 0.8353, 0.1649, 0.0024], ["N", 0.1657, 0.665, 0.0117], ["N", 0.3315, 0.0, 0.014], ["N", 0.1663, 0.1613, 0.0143], ["N", 0.3397, 0.5033, 0.0151], ["N", 0.4945, 0.8353, 0.0135], ["N", 0.5024, 0.3293, 0.0149], ["N", 0.6707, 0.6697, 0.015], ["N", 0.8307, 0.9976, 0.0151], ["N", 0.6662, 0.1627, 0.0128], ["N", 0.8389, 0.4988, 0.0129], ["N", 1.0, 0.833, 0.0153], ["N", 0.004, 0.3346, 0.0135], ["Ga", 0.1665, 0.6661, 0.0552], ["Ga", 0.3337, 0.0001, 0.056], ["Ga", 0.1669, 0.165, 0.0567], ["Ga", 0.3347, 0.5019, 0.057], ["Ga", 0.4987, 0.8341, 0.0557], ["Ga", 0.5002, 0.3318, 0.0568], ["Ga", 0.6679, 0.6679, 0.057], ["Ga", 0.8329, 0.9994, 0.0569], ["Ga", 0.6654, 0.1654, 0.0557], ["Ga", 0.8345, 0.4996, 0.0557], ["Ga", 0.0002, 0.8332, 0.0569], ["Ga", 0.0001, 0.3343, 0.0564], ["N", 0.0, 0.5, 0.0699], ["N", 0.1667, 0.8333, 0.0699], ["N", 0.0, 0.0, 0.0699], ["N", 0.1667, 0.3333, 0.0699], ["N", 0.3333, 0.6667, 0.0699], ["N", 0.3333, 0.1667, 0.0699], ["N", 0.5, 0.5, 0.0699], ["N", 0.6667, 0.8333, 0.0699], ["N", 0.5, 0.0, 0.0699], ["N", 0.6667, 0.3333, 0.0699], ["N", 0.8333, 0.6667, 0.0699], ["N", 0.8333, 0.1667, 0.0699], ["Ga", 0.0, 0.5, 0.1122], ["Ga", 0.1667, 0.8333, 0.1122], ["Ga", 0.0, 0.0, 0.1122], ["Ga", 0.1667, 0.3333, 0.1122], ["Ga", 0.3333, 0.6667, 0.1122], ["Ga", 0.3333, 0.1667, 0.1122], ["Ga", 0.5, 0.5, 0.1122], ["Ga", 0.6667, 0.8333, 0.1122], ["Ga", 0.5, 0.0, 0.1122], ["Ga", 0.6667, 0.3333, 0.1122], ["Ga", 0.8333, 0.6667, 0.1122], ["Ga", 0.8333, 0.1667, 0.1122], ["N", 0.1667, 0.6667, 0.1261], ["N", 0.3333, 1.0, 0.1261], ["N", 0.1667, 0.1667, 0.1261], ["N", 0.3333, 0.5, 0.1261], ["N", 0.5, 0.8333, 0.1261], ["N", 0.5, 0.3333, 0.1261], ["N", 0.6667, 0.6667, 0.1261], ["N", 0.8333, 1.0, 0.1261], ["N", 0.6667, 0.1667, 0.1261], ["N", 0.8333, 0.5, 0.1261], ["N", 0.0, 0.8333, 0.1261], ["N", 1.0, 0.3333, 0.1261], ["Ga", 0.1667, 0.6667, 0.1684], ["Ga", 0.3333, 1.0, 0.1684], ["Ga", 0.1667, 0.1667, 0.1684], ["Ga", 0.3333, 0.5, 0.1684], ["Ga", 0.5, 0.8333, 0.1684], ["Ga", 0.5, 0.3333, 0.1684], ["Ga", 0.6667, 0.6667, 0.1684], ["Ga", 0.8333, 1.0, 0.1684], ["Ga", 0.6667, 0.1667, 0.1684], ["Ga", 0.8333, 0.5, 0.1684], ["Ga", 0.0, 0.8333, 0.1684], ["Ga", 1.0, 0.3333, 0.1684], ["N", 0.0, 0.5, 0.1822], ["N", 0.1667, 0.8333, 0.1822], ["N", 0.0, 0.0, 0.1822], ["N", 0.1667, 0.3333, 0.1822], ["N", 0.3333, 0.6667, 0.1822], ["N", 0.3333, 0.1667, 0.1822], ["N", 0.5, 0.5, 0.1822], ["N", 0.6667, 0.8333, 0.1822], ["N", 0.5, 0.0, 0.1822], ["N", 0.6667, 0.3333, 0.1822], ["N", 0.8333, 0.6667, 0.1822], ["N", 0.8333, 0.1667, 0.1822], ["Ga", 0.0, 0.5, 0.2245], ["Ga", 0.1667, 0.8333, 0.2245], ["Ga", 0.0, 0.0, 0.2245], ["Ga", 0.1667, 0.3333, 0.2245], ["Ga", 0.3333, 0.6667, 0.2245], ["Ga", 0.3333, 0.1667, 0.2245], ["Ga", 0.5, 0.5, 0.2245], ["Ga", 0.6667, 0.8333, 0.2245], ["Ga", 0.5, 0.0, 0.2245], ["Ga", 0.6667, 0.3333, 0.2245], ["Ga", 0.8333, 0.6667, 0.2245], ["Ga", 0.8333, 0.1667, 0.2245], ["N", 0.1667, 0.6667, 0.2383], ["N", 0.3333, 1.0, 0.2383], ["N", 0.1667, 0.1667, 0.2383], ["N", 0.3333, 0.5, 0.2383], ["N", 0.5, 0.8333, 0.2383], ["N", 0.5, 0.3333, 0.2383], ["N", 0.6667, 0.6667, 0.2383], ["N", 0.8333, 1.0, 0.2383], ["N", 0.6667, 0.1667, 0.2383], ["N", 0.8333, 0.5, 0.2383], ["N", 0.0, 0.8333, 0.2383], ["N", 1.0, 0.3333, 0.2383], ["H", 0.3333, 1.0, 0.2603], ["H", 0.1667, 0.1667, 0.2603], ["H", 0.3333, 0.5, 0.2603], ["H", 0.5, 0.8333, 0.2603], ["H", 0.6667, 0.6667, 0.2603], ["H", 0.6667, 0.1667, 0.2603], ["H", 0.8333, 0.5, 0.2603], ["H", 0.0, 0.8333, 0.2603], ["H", 1.0, 0.3333, 0.2603], ["Al", 0.9647, 0.2513, 0.8805], ["O", 0.625, 0.1928, 0.6939], ["O", 0.0271, 0.5851, 0.8315], ["O", 0.1967, 0.6328, 0.9005], ["O", 0.1298, 0.6343, 0.7636], ["La", 0.7225, 0.3454, 0.8506], ["O", 0.2286, 0.1271, 0.8167], ["Al", 0.8367, 0.9296, 0.8881], ["O", 0.7072, 0.4942, 0.6923], ["O", 0.923, 0.4659, 0.6973], ["Al", 0.0067, 0.0033, 0.687], ["Al", 0.2783, 0.0407, 0.7913], ["O", 0.707, 0.739, 0.6933], ["O", 0.9473, 0.9614, 0.9623], ["La", 0.2365, 0.5872, 0.8438], ["O", 0.4647, 0.0303, 0.9589], ["Al", 0.2844, 0.2427, 0.6679], ["O", 0.3086, 0.634, 0.6436], ["O", 0.098, 0.3599, 0.8563], ["O", 0.2714, 0.3629, 0.6453], ["O", 0.1486, 0.9294, 0.7662], ["O", 0.5242, 0.4826, 0.9644], ["O", 0.0528, 0.1323, 0.7649], ["O", 0.0041, 0.6786, 0.9159], ["O", 0.3021, 0.9777, 0.7015], ["O", 0.8535, 0.6608, 0.7492], ["O", 0.6884, 0.8414, 0.7419], ["Al", 0.5462, 0.7743, 0.7669], ["Al", 0.8399, 0.6503, 0.8994], ["Al", 0.6874, 0.5038, 0.9494], ["La", 0.6408, 0.5798, 0.7306], ["O", 0.351, 0.9725, 0.8152], ["O", 0.4221, 0.5696, 0.8667], ["Al", 0.9949, 0.72, 0.8415], ["La", 0.0861, 0.2348, 0.8124], ["O", 0.3995, 0.5464, 0.6949], ["Al", 0.3103, 0.9807, 0.6639], ["O", 0.6506, 0.8475, 0.9623], ["O", 0.6128, 0.6878, 0.7871], ["La", 0.9313, 0.2887, 0.7158], ["O", 0.8201, 0.041, 0.8063], ["Al", 0.8469, 0.5064, 0.6664], ["O", 0.018, 0.9208, 0.7169], ["Al", 0.8066, 0.981, 0.949], ["O", 0.9269, 0.7645, 0.8119], ["Al", 0.0293, 0.5255, 0.9185], ["O", 0.9104, 0.3677, 0.901], ["O", 0.5412, 0.8987, 0.8376], ["La", 0.0932, 0.7612, 0.7272], ["Al", 0.2142, 0.537, 0.7674], ["O", 0.8382, 0.6675, 0.9614], ["Al", 0.1244, 0.137, 0.9016], ["O", 0.5584, 0.1761, 0.8835], ["Al", 0.0352, 0.3035, 0.9484], ["La", 0.3391, 0.0822, 0.8594], ["O", 0.6879, 0.3505, 0.9603], ["Al", 0.2932, 0.5822, 0.7155], ["O", 0.2937, 0.1164, 0.6457], ["O", 0.868, 0.1618, 0.9616], ["O", 0.338, 0.1871, 0.9583], ["O", 0.8668, 0.8149, 0.911], ["Al", 0.4109, 0.4133, 0.8803], ["La", 0.5132, 0.0535, 0.7365], ["O", 0.9766, 0.9585, 0.65], ["O", 0.741, 0.0994, 0.6456], ["Al", 0.1748, 0.6569, 0.6598], ["Al", 0.7002, 0.8857, 0.7056], ["O", 0.5385, 0.563, 0.6435], ["Al", 0.7248, 0.9914, 0.8406], ["O", 0.3911, 0.4524, 0.9173], ["O", 0.8026, 0.1493, 0.8622], ["O", 0.4291, 0.293, 0.6903], ["O", 0.2412, 0.4812, 0.8005], ["O", 0.1948, 0.3323, 0.9641], ["Al", 0.3576, 0.3559, 0.9486], ["O", 0.5136, 0.9087, 0.7758], ["O", 0.1494, 0.8698, 0.962], ["La", 0.6437, 0.6183, 0.8323], ["O", 0.4035, 0.1483, 0.7638], ["Al", 0.9932, 0.8497, 0.9416], ["O", 0.2169, 0.6646, 0.6964], ["O", 0.342, 0.6535, 0.9594], ["O", 0.6492, 0.156, 0.8091], ["O", 0.9882, 0.1846, 0.6348], ["La", 0.4446, 0.6925, 0.9199], ["Al", 0.6092, 0.0595, 0.6703], ["La", 0.6549, 0.1639, 0.9223], ["O", 0.9406, 0.3303, 0.792], ["O", 0.83, 0.6476, 0.6462], ["O", 0.0067, 0.5373, 0.6451], ["O", 0.7565, 0.9892, 0.9136], ["Al", 0.7039, 0.6913, 0.6577], ["O", 0.8423, 0.6291, 0.8632], ["Al", 0.2966, 0.0107, 0.942], ["O", 0.467, 0.0073, 0.647], ["La", 0.2238, 0.1491, 0.7364], ["O", 0.0566, 0.2461, 0.9149], ["O", 0.7554, 0.1697, 0.7496], ["La", 0.9039, 0.8875, 0.7738], ["Al", 0.5936, 0.3237, 0.6804], ["O", 0.5775, 0.9332, 0.6967], ["O", 0.6971, 0.5053, 0.9128], ["O", 0.1365, 0.0057, 0.9213], ["Al", 0.1756, 0.7847, 0.8975], ["O", 0.161, 0.4323, 0.7347], ["O", 0.992, 0.0733, 0.8759], ["Al", 0.3802, 0.5345, 0.6582], ["O", 0.1418, 0.1761, 0.6909], ["O", 0.7101, 0.8444, 0.6427], ["Al", 0.7888, 0.1693, 0.7874], ["O", 0.2817, 0.2329, 0.8841], ["La", 0.9066, 0.5305, 0.7865], ["Al", 0.8499, 0.0256, 0.6511], ["O", 0.1402, 0.8309, 0.8639], ["O", 0.5294, 0.3934, 0.8582], ["O", 0.3239, 0.9316, 0.9104], ["O", 0.1892, 0.8182, 0.6475], ["O", 0.3865, 0.6519, 0.7491], ["O", 0.7101, 0.4619, 0.8124], ["O", 0.6931, 0.3574, 0.6472], ["Al", 0.5093, 0.9808, 0.8095], ["O", 0.8579, 0.0302, 0.6909], ["O", 0.0253, 0.4604, 0.955], ["O", 0.7421, 0.8536, 0.8574]]}, "structure_after_r2scan": {"lattice_angstrom": [[9.567, 5.524, 0.0], [-9.567, 5.524, 0.0], [0.0, 0.0, 46.279]], "sites_fractional": [["Ga", 0.9995, 0.5041, 0.6053], ["Ga", 0.1677, 0.8325, 0.6058], ["Ga", 0.0017, 0.0056, 0.6094], ["Ga", 0.1534, 0.3174, 0.6102], ["Ga", 0.3308, 0.6616, 0.6032], ["Ga", 0.3297, 0.161, 0.6051], ["Ga", 0.5021, 0.5031, 0.6042], ["Ga", 0.6681, 0.8334, 0.6031], ["Ga", 0.5014, 0.0031, 0.6066], ["Ga", 0.67, 0.3355, 0.6075], ["Ga", 0.8382, 0.6675, 0.6058], ["Ga", 0.8397, 0.1714, 0.6072], ["N", 0.1672, 0.6685, 0.5915], ["N", 0.3339, 0.9978, 0.5919], ["N", 0.1673, 0.1639, 0.5923], ["N", 0.3309, 0.4948, 0.5919], ["N", 0.4986, 0.8339, 0.593], ["N", 0.4998, 0.3317, 0.5942], ["N", 0.6714, 0.6669, 0.591], ["N", 0.8335, 0.9997, 0.5912], ["N", 0.6676, 0.1695, 0.5928], ["N", 0.8325, 0.5003, 0.5919], ["N", 0.0032, 0.8367, 0.5937], ["N", 0.0031, 0.3425, 0.5923], ["Ga", 0.1661, 0.6667, 0.5496], ["Ga", 0.3333, 0.9995, 0.55], ["Ga", 0.1657, 0.1665, 0.5506], ["Ga", 0.3319, 0.4979, 0.5503], ["Ga", 0.5, 0.8341, 0.5501], ["Ga", 0.5003, 0.3328, 0.5507], ["Ga", 0.6679, 0.6668, 0.5495], ["Ga", 0.8347, 0.001, 0.5501], ["Ga", 0.6674, 0.1674, 0.5507], ["Ga", 0.8331, 0.4998, 0.55], ["Ga", 0.0004, 0.8348, 0.551], ["Ga", 0.0011, 0.3345, 0.5506], ["N", 0.0, 0.5, 0.5363], ["N", 0.1667, 0.8333, 0.5363], ["N", 0.0, 0.0, 0.5363], ["N", 0.1667, 0.3333, 0.5363], ["N", 0.3333, 0.6667, 0.5363], ["N", 0.3333, 0.1667, 0.5363], ["N", 0.5, 0.5, 0.5363], ["N", 0.6667, 0.8333, 0.5363], ["N", 0.5, 0.0, 0.5363], ["N", 0.6667, 0.3333, 0.5363], ["N", 0.8333, 0.6667, 0.5363], ["N", 0.8333, 0.1667, 0.5363], ["Ga", 0.0, 0.5, 0.494], ["Ga", 0.1667, 0.8333, 0.494], ["Ga", 0.0, 0.0, 0.494], ["Ga", 0.1667, 0.3333, 0.494], ["Ga", 0.3333, 0.6667, 0.494], ["Ga", 0.3333, 0.1667, 0.494], ["Ga", 0.5, 0.5, 0.494], ["Ga", 0.6667, 0.8333, 0.494], ["Ga", 0.5, 0.0, 0.494], ["Ga", 0.6667, 0.3333, 0.494], ["Ga", 0.8333, 0.6667, 0.494], ["Ga", 0.8333, 0.1667, 0.494], ["N", 0.1667, 0.6667, 0.4802], ["N", 0.3333, 1.0, 0.4802], ["N", 0.1667, 0.1667, 0.4802], ["N", 0.3333, 0.5, 0.4802], ["N", 0.5, 0.8333, 0.4802], ["N", 0.5, 0.3333, 0.4802], ["N", 0.6667, 0.6667, 0.4802], ["N", 0.8333, 1.0, 0.4802], ["N", 0.6667, 0.1667, 0.4802], ["N", 0.8333, 0.5, 0.4802], ["N", 0.0, 0.8333, 0.4802], ["N", 1.0, 0.3333, 0.4802], ["Ga", 0.1667, 0.6667, 0.4379], ["Ga", 0.3333, 1.0, 0.4379], ["Ga", 0.1667, 0.1667, 0.4379], ["Ga", 0.3333, 0.5, 0.4379], ["Ga", 0.5, 0.8333, 0.4379], ["Ga", 0.5, 0.3333, 0.4379], ["Ga", 0.6667, 0.6667, 0.4379], ["Ga", 0.8333, 1.0, 0.4379], ["Ga", 0.6667, 0.1667, 0.4379], ["Ga", 0.8333, 0.5, 0.4379], ["Ga", 0.0, 0.8333, 0.4379], ["Ga", 1.0, 0.3333, 0.4379], ["N", 0.0, 0.5, 0.4241], ["N", 0.1667, 0.8333, 0.4241], ["N", 0.0, 0.0, 0.4241], ["N", 0.1667, 0.3333, 0.4241], ["N", 0.3333, 0.6667, 0.4241], ["N", 0.3333, 0.1667, 0.4241], ["N", 0.5, 0.5, 0.4241], ["N", 0.6667, 0.8333, 0.4241], ["N", 0.5, 0.0, 0.4241], ["N", 0.6667, 0.3333, 0.4241], ["N", 0.8333, 0.6667, 0.4241], ["N", 0.8333, 0.1667, 0.4241], ["Ga", 0.0, 0.5, 0.3818], ["Ga", 0.1667, 0.8333, 0.3818], ["Ga", 0.0, 0.0, 0.3818], ["Ga", 0.1667, 0.3333, 0.3818], ["Ga", 0.3333, 0.6667, 0.3818], ["Ga", 0.3333, 0.1667, 0.3818], ["Ga", 0.5, 0.5, 0.3818], ["Ga", 0.6667, 0.8333, 0.3818], ["Ga", 0.5, 0.0, 0.3818], ["Ga", 0.6667, 0.3333, 0.3818], ["Ga", 0.8333, 0.6667, 0.3818], ["Ga", 0.8333, 0.1667, 0.3818], ["N", 0.1667, 0.6667, 0.368], ["N", 0.3333, 1.0, 0.368], ["N", 0.1667, 0.1667, 0.368], ["N", 0.3333, 0.5, 0.368], ["N", 0.5, 0.8333, 0.368], ["N", 0.5, 0.3333, 0.368], ["N", 0.6667, 0.6667, 0.368], ["N", 0.8333, 1.0, 0.368], ["N", 0.6667, 0.1667, 0.368], ["N", 0.8333, 0.5, 0.368], ["N", 0.0, 0.8333, 0.368], ["N", 1.0, 0.3333, 0.368], ["H", 0.3333, 1.0, 0.3459], ["H", 0.1667, 0.1667, 0.3459], ["H", 0.3333, 0.5, 0.3459], ["H", 0.5, 0.8333, 0.3459], ["H", 0.6667, 0.6667, 0.3459], ["H", 0.6667, 0.1667, 0.3459], ["H", 0.8333, 0.5, 0.3459], ["H", 0.0, 0.8333, 0.3459], ["H", 1.0, 0.3333, 0.3459], ["Ga", 0.0023, 0.4984, 0.9969], ["Ga", 0.1632, 0.8353, 0.0001], ["Ga", 0.9942, 0.9961, 0.0014], ["Ga", 0.1732, 0.334, 0.004], ["Ga", 0.334, 0.6661, 0.9979], ["Ga", 0.3346, 0.1669, 0.9998], ["Ga", 0.5052, 0.501, 0.0038], ["Ga", 0.6579, 0.8305, 0.0012], ["Ga", 0.4923, 0.9997, 0.9965], ["Ga", 0.6675, 0.3304, 0.9993], ["Ga", 0.8356, 0.6692, 0.0011], ["Ga", 0.8339, 0.1653, 0.0021], ["N", 0.1645, 0.666, 0.0116], ["N", 0.3303, 0.0002, 0.0138], ["N", 0.1651, 0.1616, 0.0142], ["N", 0.3378, 0.5029, 0.0151], ["N", 0.4929, 0.8354, 0.0136], ["N", 0.5011, 0.3295, 0.0149], ["N", 0.669, 0.6696, 0.015], ["N", 0.8296, 0.9981, 0.0152], ["N", 0.6647, 0.1629, 0.0126], ["N", 0.8373, 0.4992, 0.0129], ["N", 0.9985, 0.8333, 0.0151], ["N", 0.0027, 0.3351, 0.0135], ["Ga", 0.1662, 0.6663, 0.0549], ["Ga", 0.3335, 0.0001, 0.0557], ["Ga", 0.1668, 0.165, 0.0564], ["Ga", 0.3345, 0.5018, 0.0568], ["Ga", 0.4983, 0.8342, 0.0555], ["Ga", 0.5001, 0.3319, 0.0565], ["Ga", 0.6677, 0.6679, 0.0568], ["Ga", 0.8327, 0.9994, 0.0567], ["Ga", 0.665, 0.1653, 0.0554], ["Ga", 0.8344, 0.4997, 0.0554], ["Ga", 0.0, 0.8332, 0.0566], ["Ga", 0.9999, 0.3344, 0.0562], ["N", 0.0, 0.5, 0.0699], ["N", 0.1667, 0.8333, 0.0699], ["N", 0.0, 0.0, 0.0699], ["N", 0.1667, 0.3333, 0.0699], ["N", 0.3333, 0.6667, 0.0699], ["N", 0.3333, 0.1667, 0.0699], ["N", 0.5, 0.5, 0.0699], ["N", 0.6667, 0.8333, 0.0699], ["N", 0.5, 0.0, 0.0699], ["N", 0.6667, 0.3333, 0.0699], ["N", 0.8333, 0.6667, 0.0699], ["N", 0.8333, 0.1667, 0.0699], ["Ga", 0.0, 0.5, 0.1122], ["Ga", 0.1667, 0.8333, 0.1122], ["Ga", 0.0, 0.0, 0.1122], ["Ga", 0.1667, 0.3333, 0.1122], ["Ga", 0.3333, 0.6667, 0.1122], ["Ga", 0.3333, 0.1667, 0.1122], ["Ga", 0.5, 0.5, 0.1122], ["Ga", 0.6667, 0.8333, 0.1122], ["Ga", 0.5, 0.0, 0.1122], ["Ga", 0.6667, 0.3333, 0.1122], ["Ga", 0.8333, 0.6667, 0.1122], ["Ga", 0.8333, 0.1667, 0.1122], ["N", 0.1667, 0.6667, 0.1261], ["N", 0.3333, 1.0, 0.1261], ["N", 0.1667, 0.1667, 0.1261], ["N", 0.3333, 0.5, 0.1261], ["N", 0.5, 0.8333, 0.1261], ["N", 0.5, 0.3333, 0.1261], ["N", 0.6667, 0.6667, 0.1261], ["N", 0.8333, 1.0, 0.1261], ["N", 0.6667, 0.1667, 0.1261], ["N", 0.8333, 0.5, 0.1261], ["N", 0.0, 0.8333, 0.1261], ["N", 1.0, 0.3333, 0.1261], ["Ga", 0.1667, 0.6667, 0.1684], ["Ga", 0.3333, 1.0, 0.1684], ["Ga", 0.1667, 0.1667, 0.1684], ["Ga", 0.3333, 0.5, 0.1684], ["Ga", 0.5, 0.8333, 0.1684], ["Ga", 0.5, 0.3333, 0.1684], ["Ga", 0.6667, 0.6667, 0.1684], ["Ga", 0.8333, 1.0, 0.1684], ["Ga", 0.6667, 0.1667, 0.1684], ["Ga", 0.8333, 0.5, 0.1684], ["Ga", 0.0, 0.8333, 0.1684], ["Ga", 1.0, 0.3333, 0.1684], ["N", 0.0, 0.5, 0.1822], ["N", 0.1667, 0.8333, 0.1822], ["N", 0.0, 0.0, 0.1822], ["N", 0.1667, 0.3333, 0.1822], ["N", 0.3333, 0.6667, 0.1822], ["N", 0.3333, 0.1667, 0.1822], ["N", 0.5, 0.5, 0.1822], ["N", 0.6667, 0.8333, 0.1822], ["N", 0.5, 0.0, 0.1822], ["N", 0.6667, 0.3333, 0.1822], ["N", 0.8333, 0.6667, 0.1822], ["N", 0.8333, 0.1667, 0.1822], ["Ga", 0.0, 0.5, 0.2245], ["Ga", 0.1667, 0.8333, 0.2245], ["Ga", 0.0, 0.0, 0.2245], ["Ga", 0.1667, 0.3333, 0.2245], ["Ga", 0.3333, 0.6667, 0.2245], ["Ga", 0.3333, 0.1667, 0.2245], ["Ga", 0.5, 0.5, 0.2245], ["Ga", 0.6667, 0.8333, 0.2245], ["Ga", 0.5, 0.0, 0.2245], ["Ga", 0.6667, 0.3333, 0.2245], ["Ga", 0.8333, 0.6667, 0.2245], ["Ga", 0.8333, 0.1667, 0.2245], ["N", 0.1667, 0.6667, 0.2383], ["N", 0.3333, 1.0, 0.2383], ["N", 0.1667, 0.1667, 0.2383], ["N", 0.3333, 0.5, 0.2383], ["N", 0.5, 0.8333, 0.2383], ["N", 0.5, 0.3333, 0.2383], ["N", 0.6667, 0.6667, 0.2383], ["N", 0.8333, 1.0, 0.2383], ["N", 0.6667, 0.1667, 0.2383], ["N", 0.8333, 0.5, 0.2383], ["N", 0.0, 0.8333, 0.2383], ["N", 1.0, 0.3333, 0.2383], ["H", 0.3333, 1.0, 0.2603], ["H", 0.1667, 0.1667, 0.2603], ["H", 0.3333, 0.5, 0.2603], ["H", 0.5, 0.8333, 0.2603], ["H", 0.6667, 0.6667, 0.2603], ["H", 0.6667, 0.1667, 0.2603], ["H", 0.8333, 0.5, 0.2603], ["H", 0.0, 0.8333, 0.2603], ["H", 1.0, 0.3333, 0.2603], ["Al", 0.9564, 0.2533, 0.8802], ["O", 0.6166, 0.1916, 0.6941], ["O", 0.0151, 0.5838, 0.8313], ["O", 0.1886, 0.6333, 0.9006], ["O", 0.1209, 0.6357, 0.7622], ["La", 0.7121, 0.3531, 0.8512], ["O", 0.2173, 0.127, 0.8153], ["Al", 0.8291, 0.9313, 0.8881], ["O", 0.6995, 0.4946, 0.6921], ["O", 0.9255, 0.4838, 0.6992], ["Al", 0.9973, 0.9993, 0.6874], ["Al", 0.2682, 0.0381, 0.7908], ["O", 0.7023, 0.743, 0.6932], ["O", 0.9444, 0.9618, 0.9622], ["La", 0.2248, 0.5875, 0.844], ["O", 0.4608, 0.0281, 0.9584], ["Al", 0.2778, 0.2384, 0.6675], ["O", 0.3031, 0.6295, 0.6435], ["O", 0.0827, 0.3584, 0.8547], ["O", 0.2676, 0.3615, 0.6452], ["O", 0.1379, 0.927, 0.7659], ["O", 0.5199, 0.4817, 0.9643], ["O", 0.0423, 0.134, 0.7635], ["O", 0.9993, 0.6834, 0.9161], ["O", 0.2894, 0.9734, 0.7008], ["O", 0.8434, 0.6594, 0.7495], ["O", 0.6786, 0.8406, 0.7419], ["Al", 0.5388, 0.775, 0.7672], ["Al", 0.8343, 0.6536, 0.8997], ["Al", 0.683, 0.5037, 0.9492], ["La", 0.6301, 0.5823, 0.7303], ["O", 0.3413, 0.9733, 0.8153], ["O", 0.4114, 0.5735, 0.8686], ["Al", 0.9867, 0.7209, 0.8415], ["La", 0.0816, 0.2361, 0.8103], ["O", 0.3982, 0.5465, 0.6952], ["Al", 0.3056, 0.9789, 0.6634], ["O", 0.6483, 0.8484, 0.9625], ["O", 0.6024, 0.6845, 0.7866], ["La", 0.9249, 0.2985, 0.723], ["O", 0.8163, 0.0532, 0.8075], ["Al", 0.8432, 0.5078, 0.6674], ["O", 0.0049, 0.9166, 0.7176], ["Al", 0.8034, 0.9814, 0.949], ["O", 0.9187, 0.7668, 0.8124], ["Al", 0.0225, 0.528, 0.9189], ["O", 0.9044, 0.3719, 0.901], ["O", 0.5339, 0.9086, 0.8391], ["La", 0.0768, 0.7506, 0.7251], ["Al", 0.2085, 0.5428, 0.767], ["O", 0.8339, 0.6674, 0.9612], ["Al", 0.1175, 0.1406, 0.9007], ["O", 0.5465, 0.1819, 0.8839], ["Al", 0.0316, 0.3052, 0.9482], ["La", 0.3283, 0.0807, 0.8592], ["O", 0.6847, 0.3511, 0.9599], ["Al", 0.2918, 0.584, 0.7154], ["O", 0.2872, 0.1131, 0.645], ["O", 0.8669, 0.1625, 0.9616], ["O", 0.3356, 0.1866, 0.9583], ["O", 0.8621, 0.8186, 0.9109], ["Al", 0.4016, 0.4142, 0.8799], ["La", 0.4937, 0.0379, 0.7356], ["O", 0.9682, 0.9519, 0.6507], ["O", 0.7403, 0.1029, 0.6454], ["Al", 0.1709, 0.6543, 0.6599], ["Al", 0.6949, 0.8889, 0.7058], ["O", 0.5356, 0.5639, 0.6434], ["Al", 0.7171, 0.999, 0.8416], ["O", 0.385, 0.4454, 0.9172], ["O", 0.788, 0.1521, 0.8644], ["O", 0.4226, 0.2921, 0.6896], ["O", 0.2314, 0.4858, 0.8003], ["O", 0.1903, 0.3309, 0.9639], ["Al", 0.3532, 0.354, 0.9489], ["O", 0.5027, 0.9049, 0.7775], ["O", 0.1466, 0.8725, 0.9616], ["La", 0.6387, 0.624, 0.832], ["O", 0.3942, 0.1419, 0.7634], ["Al", 0.992, 0.8537, 0.9409], ["O", 0.2177, 0.6673, 0.6961], ["O", 0.337, 0.6496, 0.9593], ["O", 0.6433, 0.1613, 0.809], ["O", 0.986, 0.1732, 0.633], ["La", 0.4389, 0.6859, 0.9191], ["Al", 0.608, 0.0634, 0.6701], ["La", 0.6513, 0.1623, 0.9202], ["O", 0.929, 0.3317, 0.7818], ["O", 0.8264, 0.6477, 0.6464], ["O", 0.002, 0.5342, 0.6455], ["O", 0.7509, 0.9902, 0.914], ["Al", 0.7008, 0.6929, 0.6579], ["O", 0.8359, 0.6318, 0.8635], ["Al", 0.2946, 0.0121, 0.9417], ["O", 0.4651, 0.011, 0.6467], ["La", 0.2142, 0.1408, 0.7357], ["O", 0.0532, 0.2523, 0.9143], ["O", 0.7292, 0.145, 0.749], ["La", 0.899, 0.888, 0.7731], ["Al", 0.5878, 0.3236, 0.6805], ["O", 0.5703, 0.9308, 0.6954], ["O", 0.6903, 0.5098, 0.9126], ["O", 0.1334, 0.0112, 0.9205], ["Al", 0.1704, 0.786, 0.8974], ["O", 0.1628, 0.4353, 0.735], ["O", 0.9818, 0.0769, 0.8758], ["Al", 0.3771, 0.5326, 0.6586], ["O", 0.1359, 0.1694, 0.6902], ["O", 0.7062, 0.845, 0.6423], ["Al", 0.7756, 0.1681, 0.7862], ["O", 0.2695, 0.2354, 0.8814], ["La", 0.8985, 0.5369, 0.7863], ["Al", 0.8448, 0.025, 0.6517], ["O", 0.1331, 0.8294, 0.8638], ["O", 0.523, 0.402, 0.8577], ["O", 0.318, 0.9333, 0.9098], ["O", 0.1877, 0.8158, 0.6468], ["O", 0.3804, 0.6574, 0.7489], ["O", 0.702, 0.466, 0.8122], ["O", 0.6906, 0.3574, 0.6476], ["Al", 0.5019, 0.9856, 0.81], ["O", 0.8522, 0.0316, 0.6912], ["O", 0.0206, 0.4614, 0.9551], ["O", 0.7325, 0.858, 0.8576]]}, "definitions": "The barrier for holes is the channel's valence edge less the insulator's, and that for electrons is the insulator's conduction edge less the channel's. By our own rule, the glass's valence edge passes over one filled level for every 20 anions, which in oxides usually puts it 0.2 to 0.7 eV under the highest, and with nitrogen can put it further. Its conduction edge passes over up to as many empty levels that are spread over fewer than ten atoms.", "run_times": ["r²SCAN and HSE06 on the channel's crystal (4 atoms): 11 s on 16 vCPUs (Intel Xeon).", "melt, quench and vibrations of the glass with PET-MAD, 6 runs (110 atoms): 1,191 to 2,491 s each on 4 vCPUs (AMD EPYC, Intel Xeon).", "r²SCAN relaxation of the glass in the DFT code, 6 runs (110 atoms): 117 to 290 s each on 16 vCPUs (AMD EPYC).", "levels of the glass in the DFT code, once with HSE06 and twice with dielectric-dependent PBE0, 6 runs (110 atoms): 220 to 383 s each on 16 vCPUs (AMD EPYC, Intel Xeon).", "melt and quench of the insulator on the channel with PET-MAD, 10 runs (292 atoms): 901 to 1,461 s each on 16 vCPUs (AMD EPYC, Intel Xeon).", "r²SCAN relaxation of the stack in the DFT code, 10 runs (382 atoms): 425 to 1,135 s each on 16 vCPUs (AMD EPYC, Intel Xeon)."]}